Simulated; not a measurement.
{"formula": "V2Ga", "space_group": "Pnma", "property": "electric field gradients and quadrupole couplings", "method": {"name": "r²SCAN", "program": "dft", "known_error": "In our tests on 74 crystals, none a known magnet or with a U, 83 quadrupole couplings lay typically 10% from the measured ones, but small ones can be far off, and in four salts with nearly degenerate d orbitals Fe's Mössbauer splittings were mostly 1.6 to 3 times too large."}, "notes": ["The gradients are for atoms at rest. Vzz is the tensor's principal value of largest size. A coupling is the size of eQVzz/h, for the isotope's tabulated quadrupole moment Q (Stone, IAEA, INDC(NDS)-0833, 2021). A site's number counts its element's sites in the structure's order.", "The gradients are those of the magnetic state, whose order, uneven filling of the orbitals or slight distortion can give a site a gradient or an asymmetry that the structure's symmetry forbids. Where it makes a site's atoms differ, the largest is given. An NQR line leaves out the hyperfine field of that order, which would split it.", "The remaining notes are on the crystal's structure and ground state.", "r²SCAN can give a metal moments that are too large, or that the real one lacks, and can choose the wrong order."], "caution": "Some of these results are doubtful; see the notes after them.", "values": {"sites": {"V1": {"Vzz_1e21_V_per_m2": 1.71, "asymmetry": 0.67, "isotope": "51V", "quadrupole_coupling_size_MHz": 2.15, "highest_NQR_line_MHz": 0.439}, "V2": {"Vzz_1e21_V_per_m2": 4.32, "asymmetry": 0.39, "isotope": "51V", "quadrupole_coupling_size_MHz": 5.44, "highest_NQR_line_MHz": 1.15}, "Ga": {"Vzz_1e21_V_per_m2": 3.21, "asymmetry": 0.98, "isotope": "69Ga", "quadrupole_coupling_size_MHz": 13.3, "highest_NQR_line_MHz": 7.63}}}, "structure": {"cell": {"a": 5.236, "b": 4.231, "c": 7.592}, "sites": [["V", "4c", 0.0181, 0.25, 0.2408], ["V", "4c", 0.1937, 0.25, 0.905], ["Ga", "4c", 0.2029, 0.25, 0.5755]], "relaxed_in": "r²SCAN", "starting_structure": "a calculated one from the Alexandria database"}, "ground_state": {"method": "r²SCAN", "program": "dft", "energy_above_hull_meV_per_atom": 31, "magnetic_order": "ferrimagnetic"}, "notes_on_the_results": {"notes": ["By Löwdin's projections, Ga's p orbital along the axis of Vzz holds 0.87 electrons, and the two across it 0.96 each on average. These counts move charge from anions to cations, so they compare only between sites with like neighbours, and to about 0.03 electron. In our tests an imbalance of under 0.2 electron followed the gradient poorly.", "At V1 and V2, a coarser mesh of k-points may change the gradient by up to a quarter, or by 0.04 × 10²¹ V/m² where it is small.", "Where the asymmetry is near 1, Vzz's sign and axis say little."]}, "run_times": {"this_property": ["r²SCAN single point with electric field gradients, 2 runs (12 atoms, spin-polarised): 48 s (540 k-points) and 97 s (1,080 k-points) on 16 vCPUs (Intel Xeon).", "r²SCAN single point (12 atoms, 540 k-points, spin-polarised): 52 s on 16 vCPUs (Intel Xeon).", "Together these used 53 vCPU-minutes."]}}